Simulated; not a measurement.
{"formula": "Y6Mg5Bi", "space_group": "Immm", "property": "Bader charges", "method": {"name": "r²SCAN, with Bader's analysis of the density", "program": "our DFT code", "known_error": "In our tests on over 100 crystals, our DFT code's and VASP's mean charges of an element differed by 0.01 e in the median, and by about 0.3 e at most, in perchlorates, where our DFT code's match a calculation with all the electrons."}, "notes": ["Sites are numbered by element in the order of the structure's list, and are given only where an element's atoms differ by 0.05 e or more.", "A Bader charge is not an oxidation state: in a salt it's usually smaller, and in an alloy it also counts how the atoms share the space.", "Our own script averages the atoms' charges, and gives any maximum of the density on a bond between two like atoms of a non-metal or metalloid to those atoms.", "Electrons between the atoms, as in an electride, count as an atom's unless the density has a maximum there.", "The values leave out spin–orbit coupling."], "structure": {"cell": {"a": 5.404, "b": 7.518, "c": 16.225}, "sites": [["Y", "4g", 0, 0.2474, 0], ["Y", "8l", 0, 0.2513, 0.3323], ["Mg", "2b", 0, 0.5, 0.5], ["Mg", "4i", 0, 0, 0.1662], ["Mg", "4j", 0.5, 0, 0.3267], ["Bi", "2c", 0.5, 0.5, 0]], "relaxed_in": "r²SCAN", "starting_structure": "a calculated one from the Alexandria database"}, "values": {"mean_charges_e": {"Y": 1.05, "Mg": -0.83, "Bi": -2.13}, "charges_of_unlike_sites_e": {"Mg1": -0.88, "Mg2": -0.6, "Mg3": -1.04}, "mean_basin_volumes_Å3": {"Y": 22.8, "Mg": 29.4, "Bi": 45.7}}, "ground_state": {"method": "r²SCAN", "program": "our DFT code", "energy_above_hull_meV_per_atom": 36, "magnetic_order": "none"}, "run_times": {"this_property": ["Our DFT code, r²SCAN single point with Bader charges (12 atoms, 243 k-points): 30 s on 4 vCPUs (AMD EPYC)."]}}